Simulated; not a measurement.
{"formula": "Mg3Ag2Zn5", "space_group": "P-1", "property": "orbital make-up of the electronic states", "method": {"name": "r²SCAN, with Löwdin's projections of the states", "program": "our DFT code", "known_error": "In our tests on 61 crystals, our DFT code and VASP agreed within 0.05 eV on a centre and 1 point on a share nine times in ten, but another choice of orbitals often changes a share by 10 to 60% of itself, and typically moves a centre by 0.1 eV, or by 0.3 for an early metal's d and 0.7 for a metal's p."}, "notes": ["Our DFT code projects the states on free atoms' orbitals, made orthogonal by Löwdin's method, and our own script averages over energy, so counts and shares are approximate.", "A shell's centre is the mean energy of the middle 80% of its filled states, over all its element's atoms, and its marks are the means around their 10% and 90% points. Its count includes its share of the bonds, so a formally empty shell has one too.", "In our tests against measurement (in arXiv:1505.05245 and arXiv:2007.11150), r²SCAN put the d states of Zn and Cd 1.6 to 3.2 eV too high.", "Energies are from the Fermi level, and states are counted down to −12 eV, or −17 for Zn 3d. A shell may have gaps between its marks, so its centre is a mean and needn't be a level. Weight in a distant band can pull a mark far out, and the centre too.", "Densities of states are of both spins, and are converged to about 5%, except beside narrow peaks and in dips. Those at the Fermi level are averaged over about 0.1 eV, so beside a steep edge they take in its tail."], "caution": "Some of these results are doubtful; see the notes after them.", "structure": {"cell": {"a": 6.803, "b": 7.434, "c": 7.992, "alpha": 117.98, "beta": 106.2, "gamma": 94.06}, "sites": [["Mg", "2i", 0.1731, 0.4639, 0.2714], ["Mg", "2i", 0.2314, 0.9864, 0.5436], ["Mg", "2i", 0.2991, 0.7781, 0.116], ["Ag", "2i", 0.1182, 0.3319, 0.8698], ["Ag", "2i", 0.4403, 0.2341, 0.4379], ["Zn", "2i", 0.0281, 0.0427, 0.1859], ["Zn", "2i", 0.0988, 0.3475, 0.5393], ["Zn", "2i", 0.2632, 0.7406, 0.7249], ["Zn", "2i", 0.354, 0.1175, 0.0358], ["Zn", "2i", 0.4626, 0.4947, 0.8265]], "relaxed_in": "r²SCAN", "starting_structure": "a calculated one from the Alexandria database"}, "values": {"filled_shells": {"Ag 4d": {"electrons_per_atom": 9.9, "centre_eV": -5.45, "lower_mark_eV": -6.3, "upper_mark_eV": -4.7}, "Zn 3d": {"electrons_per_atom": 10.0, "centre_eV": -7.8, "lower_mark_eV": -8.3, "upper_mark_eV": -7.2}}, "states_at_the_fermi_level_per_eV_per_atom": 0.23, "mean_states_per_eV_per_atom_in_ranges_from_the_fermi_level": {"−1.5 to 0 eV": 0.29, "−0.3 to 0 eV": 0.27, "0 to 0.3 eV": 0.2, "0 to 1.5 eV": 0.23}, "shares_at_the_fermi_level_percent": {"Ag 4d": 2, "Zn 3d": 1, "the rest": 97}, "states_at_the_fermi_level_per_eV_per_atom_of_its_element": {"Ag 4d": 0.025, "Zn 3d": 0.004}}, "ground_state": {"method": "r²SCAN", "program": "our DFT code", "energy_above_hull_meV_per_atom": 44, "magnetic_order": "none"}, "notes_on_the_results": {"notes": ["Within 1.5 eV of the Fermi level the density of states, per eV and atom and averaged over about 0.1 eV, is highest (0.32) at −1.40 eV. Within 1.5 eV of the Fermi level it is lowest (0.19) at +0.20 eV.", "The rest of the states lies in shells that aren't named, such as most elements' outer s, or in no orbital, as between the atoms. At the Fermi level it is so large that the named shells are a poor description. Most metals' empty p shells aren't projected on, so their neighbours' counts and shares take in part of that weight."]}, "run_times": {"this_property": ["Our DFT code, r²SCAN single point with density of states (20 atoms, 6×6×6 k-mesh, 1,100-point k-mesh for the density of states): 4.6 min on 16 vCPUs (Intel Xeon)."]}}